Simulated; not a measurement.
{"formula": "C14H28N4O18S2V2", "space_group": "P-1", "property": "effective masses", "method": {"name": "r²SCAN+rVV10 without spin–orbit coupling or phonons, as the bare bands' conductivity masses, averaged over each edge's carriers at 300 K", "program": "The DFT code and BoltzTraP2 26.3.1", "known_error": "We have no test on magnets or on bands as narrow as its electrons' and holes', whose masses depend strongly on the functional, and whose real carriers often hop as small polarons."}, "notes": ["A carrier's mass is the harmonic mean over directions.", "The distance to the next band is the least at one k-point, among the states within 0.1 eV of the edge.", "The moments are held in their order, which a real crystal may have lost at 300 K. Another order, even of nearly the same energy, can halve or double a heavy mass.", "Values are capped at 50 mₑ. A heavier mass is only rough, and the interpolation's noise can make it far too light.", "Coordinates of k are in the reciprocal axes of the conventional cell.", "The remaining notes are on the crystal's structure and ground state.", "Without a U, the gap in r²SCAN+rVV10 of a compound with moments on an open d shell can be several times too narrow.", "r²SCAN+rVV10 can choose the wrong magnetic order, or give one to a crystal that really has none."], "caution": "Some of these results are doubtful; see the notes after them.", "structure": {"cell": {"a": 6.119, "b": 8.553, "c": 12.003, "alpha": 76.92, "beta": 75.5, "gamma": 82.09}, "sites": [["N", "2i", 0.0301, 0.116, 0.0658], ["N", "2i", 0.0684, 0.45, 0.2986], ["H", "2i", 0.0655, 0.4906, 0.3732], ["H", "2i", 0.0971, 0.546, 0.7102], ["H", "2i", 0.0786, 0.9063, 0.7516], ["H", "2i", 0.0646, 0.8728, 0.1481], ["H", "2i", 0.0944, 0.2045, 0.3781], ["H", "2i", 0.1245, 0.7107, 0.8358], ["H", "2i", 0.1161, 0.2017, -0.0044], ["H", "2i", 0.1599, 0.5274, 0.2284], ["H", "2i", 0.2923, 0.3199, 0.1149], ["H", "2i", 0.2816, 0.7753, 0.9699], ["H", "2i", 0.2867, 0.9767, 0.8846], ["H", "2i", 0.3229, 0.9607, 0.0912], ["H", "2i", 0.3393, 0.1219, 0.1945], ["H", "2i", 0.3547, 0.2955, 0.318], ["V", "2i", 0.3625, 0.8089, 0.3873], ["C", "2i", 0.0031, 0.8161, 0.8257], ["C", "2i", 0.159, 0.9542, 0.0732], ["C", "2i", 0.1893, 0.2854, 0.3035], ["C", "2i", 0.1926, 0.8953, 0.9599], ["C", "2i", 0.2181, 0.228, 0.1894], ["C", "2i", 0.3849, 0.4757, 0.5005], ["C", "2i", 0.4263, 0.9599, 0.558], ["O", "2i", 0.1298, 0.8888, 0.3556], ["O", "2i", 0.1858, 0.3624, 0.9054], ["O", "2i", 0.2515, 0.5871, 0.4569], ["O", "2i", 0.3053, 0.856, 0.5535], ["O", "2i", 0.3423, 0.3344, 0.5441], ["O", "2i", 0.3796, 0.5252, 0.7265], ["O", "2i", 0.4107, 0.6098, 0.1259], ["O", "2i", 0.4408, 0.0046, 0.6486], ["O", "2i", 0.455, 0.2322, 0.7651], ["S", "2i", 0.4038, 0.3823, 0.8191]], "relaxed_in": "r²SCAN+rVV10", "starting_structure": "a measured one from the Crystallography Open Database"}, "values": {"electron_mass_mₑ": "over 50", "electron_masses_by_direction_mₑ": {"at 11° from a": "over 50", "at 16° from the normal to the ac plane": "over 50", "normal to the ab plane": "over 50"}, "electron_density_of_states_mass_mₑ": 16, "effective_density_of_conduction_states_at_300_K_per_cm3": 1.7e+21, "conduction_bottom_at": "zone-boundary point k = (0, 0, 0.5)", "distance_to_the_next_conduction_band_of_its_spin_eV": 0.41, "hole_mass_mₑ": "over 50", "hole_masses_by_direction_mₑ": {"at 5° from a": "over 50", "at 20° from the normal to the ac plane": "over 50", "at 14° from [1−1−1]": "over 50"}, "hole_density_of_states_mass_mₑ": 24, "effective_density_of_valence_states_at_300_K_per_cm3": 3e+21, "valence_top_at": "zone-boundary point k = (0.5, 0.5, 0)", "distance_to_the_next_valence_band_of_its_spin_eV": 1.56}, "ground_state": {"method": "r²SCAN+rVV10", "program": "dft", "energy_above_hull_meV_per_atom": 130, "magnetic_order": "antiferromagnetic"}, "notes_on_the_results": {"notes": ["Electrons, whose edge lies at the zone-boundary point k = (0, 0, 0.5): 64 mₑ at 11° from a, 100 at 16° from the normal to the ac plane and 54000 normal to the ab plane, with a harmonic mean of 120. Their density-of-states mass, with all bands and valleys, is 16.3 mₑ. At the edge's own wavevector, the next band of its spin lies 0.44 eV higher. Among the states within 0.1 eV of the edge, that vertical distance falls to about 0.41 eV.", "The valence band comes within 0.02 eV of its top at the zone-boundary point k = (0, 0, 0.5) too.", "Holes, whose edge lies at the zone-boundary point k = (0.5, 0.5, 0): 2400 mₑ at 5° from a, 11000 at 20° from the normal to the ac plane and 23000 at 14° from [1−1−1], with a harmonic mean of 5400. Their band comes within 0.02 eV of that edge at the zone-boundary point k = (0, 0, 0.5), where the gap counts as direct. Their density-of-states mass, with all bands and valleys, is 24.5 mₑ. At the edge's own wavevector, the next band of its spin lies 1.57 eV lower. Among the states within 0.1 eV of the edge, that vertical distance falls to about 1.56 eV.", "The gap of these bands, 1.97 eV, is well under HSE06's, 4.00, but HSE06 can overstate the gaps of such compounds, so either may be the nearer."]}, "run_times": {"this_property": ["r²SCAN+rVV10 single point with band energies, 5 runs (68 atoms, 72 k-points, spin-polarised): from 92 s (bands at 2 k-points) to 5.6 min (bands at 320 k-points) on 16 vCPUs (AMD EPYC), summing to 19 min.", "BoltzTraP2, band interpolation and Boltzmann transport (68 atoms, 6 bands, 53 irreducible k-points): 2 s on 4 vCPUs (AMD EPYC).", "Together these used 5.1 vCPU-hours."]}}